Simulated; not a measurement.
{"material": "amorphous InGaZnO₄", "defect": "interstitial Cu", "method": "These results are calculated by density functional theory, in the hybrid HSE06 unless a key names another functional. The film is modelled by 6 periodic cells, with no surface, which were chosen from 8 for a low energy and a wide gap. First the learned potential PET-MAD-S 1.6 quenched them from the melt at about 60 K/ps, with springs to keep hot anions from pairing. r²SCAN then aged each by keeping whichever of over 100 local disturbances lowered it, and r²SCAN+rVV10 relaxed it to zero stress. Plain r²SCAN then relaxed its atoms once more. Each site is a random hollow of a cell. The film only relaxes about the defect, and isn't melted or annealed with it, so an impurity that was there during growth may be bonded otherwise. The search can move the defect by a bond or more, and to another place at each charge. Our plane-wave PAW DFT code relaxed each charge at fixed volume and spin, first in r²SCAN (500 eV) from distorted starts and from the neighbouring charges' structures, and then in HSE06 (450 eV) from the best of those, at the k-point (¼, ¼, ¼), with Γ too for the band edges. Spin–orbit coupling and zero-point motion are left out. Charged cells have Kumagai and Oba's correction, and vertical levels that of Gake et al., both in our own code, with the film's dielectric constants from perturbation theory in r²SCAN, at Γ in one to three of its cells.", "known_error": "In our tests, mostly on vacancies, H and main-group guests in oxides and nitrides, a site's thermodynamic level in HSE06 moved by 0.05 eV in VASP at the same structures (root mean square), by 0.2 in a cell four times as large, and by 0.2 with 60% more starts, which moved a mean of six sites by 0.1. Most hardly moved, and a few by 1 eV or more. Those starts moved HSE06's vertical levels by 0.4 eV, and formation energies in both HSE06 and r²SCAN by 0.2, apart from two sites in Si₃N₄. Where we compared them, HSE06's gaps of such cells lay from about 1.5 eV under measured ones (SiO₂ and AlN) to about 1 over (Nb₂O₅), so whether a level near an edge is in a real film's gap isn't settled.", "check_against_measurements": "In HSE06, eleven vertical levels in amorphous oxides were 0.9 eV from measured absorption, photoemission and detrapping energies (root mean square), which misses our bar of 0.6, though an absorption also has the attraction that these leave out. The error in a change was 1.2 eV, against 2.1 for predicting none. HSE06's thermodynamic levels in two silicate glasses failed against redox potentials in melts: under 80% of pairs were in order, and changes were worse than predicting none. A melt compensates each charge and these cells don't, and the errors follow the defect's charge, by about 1 eV for each unit.", "definitions": "A level is the Fermi level at which two relaxed charges are equal in energy, whatever barrier lies between them. A vertical level keeps the atoms of its first charge, and has no attraction between electron and hole. Each method's edges are its own highest filled and lowest empty levels of the same cell with nothing added. They can be tail states, and they and the film's own traps can lie on the miscoordinated atoms that a fast quench leaves. U is the level at which a charge gains an electron less that at which it loses one. It is given only at sites where every carrier is on or beside the defect, and the spin on the Cu changes in both steps with no bond between anions made or broken, so its mean needn't be the difference of the mean levels. A carrier counts as spread if under about half of it lies in a sphere of 15 atoms' volume. So small a cell can't hold a shallow, hydrogen-like state. A state with no unpaired electron is spin-restricted. Each method has its own state of each charge, which is the lowest that it found, except that one with a spread carrier has to be 0.7 eV lower to count, and one with a carrier trapped elsewhere 0.5 eV. Charges that weren't tried can be lower, as the film itself can trap further carriers. A bond is any contact within 0.45 Å of the covalent radii's sum that no third atom bridges at over 80°. Formation energies have the Fermi level at the method's own valence edge, and exchange atoms with fcc Cu. They leave out what the glass itself gained, where undoing the defect shows a gain. If the Cu held all the change, its formal valence would be the charge.", "charges_tried": ["+3", "+2", "+1", "0", "−1"], "sites": 6, "levels": [{"charges": "+3/+2", "above_valence_edge_in_hse06_ev": {"mean": 0.29, "standard_deviation": 0.36, "sites": 6}, "below_conduction_edge_in_hse06_ev": {"mean": 2.4, "standard_deviation": 0.28, "sites": 6}, "above_valence_edge_by_site_in_hse06_ev": [0.65, 0.06, 0.66, 0.41, -0.25, 0.19], "above_valence_edge_in_r2scan_ev": {"mean": -0.04, "standard_deviation": 0.31, "sites": 6}, "notes_on_hse06": ["At 1 of the 6 sites it lies below the valence edge, so charge +3 is at best metastable."]}, {"charges": "+2/+1", "above_valence_edge_in_hse06_ev": {"mean": 2.04, "standard_deviation": 0.23, "sites": 6}, "below_conduction_edge_in_hse06_ev": {"mean": 0.65, "standard_deviation": 0.2, "sites": 6}, "above_valence_edge_by_site_in_hse06_ev": [2.19, 2.3, 1.79, 2.05, 1.74, 2.14], "above_valence_edge_in_r2scan_ev": {"mean": 1.09, "standard_deviation": 0.19, "sites": 6}}, {"charges": "+1/0", "above_valence_edge_in_hse06_ev": {"mean": 3.22, "sites": 1}, "below_conduction_edge_in_hse06_ev": {"mean": -0.44, "sites": 1}, "above_valence_edge_by_site_in_hse06_ev": [null, null, null, 3.22, null, null], "notes_on_hse06": ["At 5 of the 6 sites there is no value, as a carrier is spread over the cell at charge 0.", "At 1 of the 6 sites it lies above the conduction edge, so charge 0 is at best metastable."]}, {"charges": "0/−1", "above_valence_edge_in_hse06_ev": {"mean": 3.36, "sites": 1}, "below_conduction_edge_in_hse06_ev": {"mean": -0.58, "sites": 1}, "above_valence_edge_by_site_in_hse06_ev": [null, null, null, 3.36, null, null], "notes_on_hse06": ["At 5 of the 6 sites there is no value, as a carrier is spread over the cell at charge 0 and −1.", "At 1 of the 6 sites it lies above the conduction edge, so charge −1 is at best metastable."]}], "vertical_levels": [{"from_charge": "+3", "to_charge": "+2", "above_valence_edge_in_hse06_ev": {"mean": 1.52, "standard_deviation": 0.47, "sites": 6}, "below_conduction_edge_in_hse06_ev": {"mean": 1.17, "standard_deviation": 0.37, "sites": 6}, "above_valence_edge_by_site_in_hse06_ev": [1.91, 0.96, 1.79, 1.61, 0.91, 1.94]}, {"from_charge": "+2", "to_charge": "+3", "above_valence_edge_in_hse06_ev": {"mean": -0.74, "standard_deviation": 0.05, "sites": 2}, "below_conduction_edge_in_hse06_ev": {"mean": 3.44, "standard_deviation": 0.07, "sites": 2}, "above_valence_edge_by_site_in_hse06_ev": [null, -0.77, null, -0.71, null, null], "notes_on_hse06": ["At 4 of the 6 sites there is no value, as a carrier lay away from the defect, the orbital nearest the gap wasn't the defect's, the changed state wasn't found on it, or a calculation failed. The mean leaves such sites out.", "At 2 of the 6 sites it lies within the valence band."]}, {"from_charge": "+2", "to_charge": "+1", "above_valence_edge_in_hse06_ev": {"mean": 3.11, "standard_deviation": 0.02, "sites": 2}, "below_conduction_edge_in_hse06_ev": {"mean": -0.37, "standard_deviation": 0.02, "sites": 2}, "above_valence_edge_by_site_in_hse06_ev": [null, null, 3.09, null, null, 3.12], "notes_on_hse06": ["At 4 of the 6 sites there is no value, as a carrier lay away from the defect, the orbital nearest the gap wasn't the defect's, the changed state wasn't found on it, or a calculation failed. The mean leaves such sites out.", "At 2 of the 6 sites it lies within the conduction band."]}, {"from_charge": "+1", "to_charge": "+2", "above_valence_edge_in_hse06_ev": {"mean": 0.49, "standard_deviation": 0.51, "sites": 6}, "below_conduction_edge_in_hse06_ev": {"mean": 2.2, "standard_deviation": 0.52, "sites": 6}, "above_valence_edge_by_site_in_hse06_ev": [0.66, 1.12, -0.02, -0.03, 0.2, 0.98], "notes_on_hse06": ["At 2 of the 6 sites it lies within the valence band."]}, {"from_charge": "0", "to_charge": "+1", "above_valence_edge_in_hse06_ev": {"mean": 2.32, "sites": 1}, "below_conduction_edge_in_hse06_ev": {"mean": 0.47, "sites": 1}, "above_valence_edge_by_site_in_hse06_ev": [null, null, null, 2.32, null, null], "notes_on_hse06": ["At 5 of the 6 sites there is no value, as a carrier lay away from the defect, the orbital nearest the gap wasn't the defect's, the changed state wasn't found on it, or a calculation failed. The mean leaves such sites out."]}, {"from_charge": "−1", "to_charge": "0", "above_valence_edge_in_hse06_ev": {"mean": 2.63, "sites": 1}, "below_conduction_edge_in_hse06_ev": {"mean": 0.15, "sites": 1}, "above_valence_edge_by_site_in_hse06_ev": [null, null, null, 2.63, null, null], "notes_on_hse06": ["At 5 of the 6 sites there is no value, as a carrier lay away from the defect, the orbital nearest the gap wasn't the defect's, the changed state wasn't found on it, or a calculation failed. The mean leaves such sites out."]}], "u_by_charge_in_hse06_ev": {"+2": {"mean": 1.75, "standard_deviation": 0.4, "sites": 6}, "+1": {"mean": 1.17, "sites": 1}, "0": {"mean": 0.14, "sites": 1}}, "states_in_hse06": [{"charge": "+3", "sites_by_where_its_carriers_lie": {"on or beside the defect": 6}, "sites_where_it_is_the_lowest_of_the_charges_tried_somewhere_in_the_gap": 5, "sites_by_unpaired_electrons": {"0": 5, "2": 1}, "sites_by_element_with_most_spin": {"Cu": 1}, "spin_on_the_added_Cu_where_the_state_has_unpaired_electrons": {"mean": 0.94, "sites": 1}, "bonds_of_the_added_Cu": {"O": {"mean_number": 4.2, "mean_length_angstrom": 1.87}}, "formation_energy_in_r2scan_ev": {"mean": -1.85, "standard_deviation": 0.43, "sites": 6}}, {"charge": "+2", "sites_by_where_its_carriers_lie": {"on or beside the defect": 6}, "sites_where_it_is_the_lowest_of_the_charges_tried_somewhere_in_the_gap": 6, "sites_by_unpaired_electrons": {"1": 6}, "sites_by_element_with_most_spin": {"Cu": 6}, "spin_on_the_added_Cu_where_the_state_has_unpaired_electrons": {"mean": 0.72, "standard_deviation": 0.04, "sites": 6}, "bonds_of_the_added_Cu": {"O": {"mean_number": 4.0, "mean_length_angstrom": 1.97}, "Zn": {"mean_number": 0.2, "mean_length_angstrom": 2.5}}, "formation_energy_in_r2scan_ev": {"mean": -1.9, "standard_deviation": 0.33, "sites": 6}}, {"charge": "+1", "sites_by_where_its_carriers_lie": {"on or beside the defect": 6}, "sites_where_it_is_the_lowest_of_the_charges_tried_somewhere_in_the_gap": 6, "sites_by_unpaired_electrons": {"0": 6}, "bonds_of_the_added_Cu": {"O": {"mean_number": 3.0, "mean_length_angstrom": 2.02}, "Zn": {"mean_number": 0.7, "mean_length_angstrom": 2.66}, "In": {"mean_number": 0.3, "mean_length_angstrom": 2.64}}, "formation_energy_in_r2scan_ev": {"mean": -0.8, "standard_deviation": 0.39, "sites": 6}}, {"charge": "0", "sites_by_where_its_carriers_lie": {"some spread over the cell": 5, "on or beside the defect": 1}, "sites_where_it_is_the_lowest_of_the_charges_tried_somewhere_in_the_gap": 0, "sites_by_unpaired_electrons": {"1": 1}, "sites_by_element_with_most_spin": {"Cu": 1}, "spin_on_the_added_Cu_where_the_state_has_unpaired_electrons": {"mean": 0.23, "sites": 1}, "bonds_of_the_added_Cu": {"O": {"mean_number": 2.0, "mean_length_angstrom": 1.86}, "In": {"mean_number": 1.0, "mean_length_angstrom": 2.58}, "Zn": {"mean_number": 1.0, "mean_length_angstrom": 2.92}}}, {"charge": "−1", "sites_by_where_its_carriers_lie": {"some spread over the cell": 5, "on or beside the defect": 1}, "sites_where_it_is_the_lowest_of_the_charges_tried_somewhere_in_the_gap": 0, "sites_by_unpaired_electrons": {"0": 1}, "bonds_of_the_added_Cu": {"O": {"mean_number": 2.0, "mean_length_angstrom": 1.88}, "Zn": {"mean_number": 2.0, "mean_length_angstrom": 2.74}, "In": {"mean_number": 1.0, "mean_length_angstrom": 2.62}}}], "film": {"cells": 6, "atoms_in_a_cell": {"Ga": 15, "In": 15, "O": 60, "Zn": 15}, "atoms_of_all_its_cells_by_number_of_bonds_in_r2scan": {"Ga": {"4": 48, "5": 37, "6": 5}, "In": {"5": 43, "6": 47}, "O": {"2": 1, "3": 147, "4": 210, "5": 2}, "Zn": {"3": 1, "4": 60, "5": 28, "6": 1}}, "density_in_r2scan_rvv10_g_per_cm3": 6.09, "static_dielectric_constant_in_r2scan": 12.78, "electronic_dielectric_constant_in_r2scan": 4.14, "gap_in_hse06_ev": 2.69, "gap_in_r2scan_ev": 1.5, "cells_found_to_trap_one_hole_stably_with_nothing_added_in_hse06": "6 of 6", "level_of_that_hole_above_valence_edge_in_hse06_ev": {"mean": 0.62, "standard_deviation": 0.11, "sites": 6}, "cells_found_to_trap_one_electron_stably_with_nothing_added_in_hse06": "0 of 6"}, "run_times": ["a batch of r²SCAN relaxations in our DFT code, 150 runs (105 to 106 atoms): 16 to 738 s each on 16 vCPUs (AMD EPYC, Intel Xeon).", "a batch of r²SCAN single points in our DFT code, 6 runs (105 atoms): 10 to 14 s each on 16 vCPUs (AMD EPYC).", "a batch of HSE06 relaxations in our DFT code, 43 runs (105 to 106 atoms): 65 to 942 s each on 16 vCPUs (AMD EPYC).", "a batch of HSE06 single points in our DFT code, 12 runs (105 to 106 atoms): 35 to 988 s each on 16 vCPUs (AMD EPYC)."]}